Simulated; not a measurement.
{"formula": "VCuSn2", "space_group": "P4/nmm", "property": "magnetic moments under pressure", "method": {"name": "r²SCAN, from cells of slightly less and more volume with the shape and atoms relaxed, at 0 K", "program": "dft", "known_error": "In our tests of r²SCAN on three strongly magnetic metals, the net moment's fall with pressure was within 12% of the measured one in two of them, but three times too small in YFe₂, and in 29 crystals whose d ln m/d ln V was 1 or more, another meta-GGA found no magnetic order in half, and typically differed by a factor of two in the rest."}, "notes": ["The values leave out spin–orbit coupling.", "The remaining notes are on the crystal's structure and ground state.", "r²SCAN puts grey tin, the reference for Sn, about 0.1 eV per atom too far below white tin, the metal (against the real difference in Mehl et al., arXiv:2010.07168). So a metal's formation energy can be about 0.1 eV too high for each Sn atom, as our fit to measured intermetallics also finds, with a wide scatter. That changes its energy above the hull only where elemental Sn is a competing phase.", "r²SCAN can give a metal moments that are too large, or that the real one lacks, and can choose the wrong order."], "caution": "Some of these results are doubtful; see the notes after them.", "values": {"log_moment_slope_with_log_volume": 1.12, "hydrostatic_bulk_modulus_GPa": 78.8}, "structure": {"origin_choice": 2, "cell": {"a": 4.121, "c": 8.777}, "sites": [["V", "2c", 0.25, 0.25, 0.2533], ["Cu", "2a", 0.75, 0.25, 0], ["Sn", "2b", 0.75, 0.25, 0.5], ["Sn", "2c", 0.25, 0.25, 0.8174]], "relaxed_in": "r²SCAN", "starting_structure": "a guess, made by putting other elements into a structure that a learned potential had relaxed, and scaling its cell"}, "ground_state": {"method": "r²SCAN", "program": "dft", "energy_above_hull_meV_per_atom": 178, "magnetic_order": "antiferromagnetic"}, "notes_on_the_results": {"notes": ["With 2% less and more volume (steps of 0.02 in ln V), and the shape and atoms relaxed, in the same magnetic order, the pressure changes by +1.66 and −1.50 GPa, which is a bulk modulus of 78.8 GPa. Each 1% of volume changes a by 0.34% and c by 0.31%.", "The integral of the spin density's size, which is 0.78 μB per atom, changes by −2.32% when squeezed and by +2.16% when stretched, so d ln m/d ln V is 1.12.", "Its elastic constants didn't settle whether the structure is mechanically stable, and these results are for it with its symmetry kept.", "The remaining notes are on the crystal's structure and ground state.", "In its magnetic order, a distortion strains the crystal by up to 2.2% and shifts atoms by up to 0.09 Å, which is averaged out in the structure that is given."]}, "run_times": {"this_property": ["r²SCAN relaxation in a fixed cell, 7 runs (16 atoms, 300 k-points, spin-polarised): from 59 s (2 steps) to 2.6 min (4 steps) on 16 vCPUs (Intel Xeon), summing to 13 min."]}}